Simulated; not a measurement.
{"formula": "Sr2SeF2", "space_group": "I4/mmm", "property": "electric field gradients and quadrupole couplings", "method": {"name": "r²SCAN", "program": "dft", "known_error": "In our tests on 74 crystals, 83 quadrupole couplings of various elements lay typically 10% from the measured ones, and within 25% four times in five, though small ones can be far off."}, "notes": ["The gradients are for atoms at rest. Vzz is the tensor's principal value of largest size. A coupling is the size of eQVzz/h, for the isotope's tabulated quadrupole moment Q (Stone, IAEA, INDC(NDS)-0833, 2021).", "The remaining notes are on the crystal's structure and ground state.", "The gap in r²SCAN is typically 20 to 30% too narrow, by our tests."], "values": {"sites": {"Sr": {"Vzz_1e21_V_per_m2": 1.82, "asymmetry": 0.0, "Vzz_axis": "along c", "isotope": "87Sr", "quadrupole_coupling_size_MHz": 13.4, "highest_NQR_line_MHz": 2.23}, "Se": {"Vzz_1e21_V_per_m2": 0.61, "asymmetry": 0.0}, "F": {"Vzz_1e21_V_per_m2": 1.2, "asymmetry": 0.0}}}, "structure": {"cell": {"a": 3.986, "c": 12.967}, "sites": [["Sr", "4e", 0, 0, 0.3611], ["Se", "2a", 0, 0, 0], ["F", "4d", 0, 0.5, 0.25]], "relaxed_in": "r²SCAN", "starting_structure": "a calculated one from the Alexandria database"}, "ground_state": {"method": "r²SCAN", "program": "dft", "energy_above_hull_meV_per_atom": 49, "magnetic_order": "none"}, "run_times": {"this_property": ["r²SCAN single point with electric field gradients (5 atoms, 400 k-points): 6 s on 4 vCPUs (AMD EPYC)."]}}